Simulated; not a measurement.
{"formula": "Ba(SCN)2", "space_group": "C2/c", "property": "electric field gradients and quadrupole couplings", "method": {"name": "r²SCAN", "program": "dft", "known_error": "In our tests on 74 crystals, 83 quadrupole couplings of various elements lay typically 10% from the measured ones, and within 25% four times in five, though small ones can be far off."}, "notes": ["The gradients are for atoms at rest. Vzz is the tensor's principal value of largest size. A coupling is the size of eQVzz/h, for the isotope's tabulated quadrupole moment Q (Stone, IAEA, INDC(NDS)-0833, 2021).", "The remaining notes are on the crystal's structure and ground state.", "The gap in r²SCAN is typically 20 to 30% too narrow, by our tests."], "caution": "Some of these results are doubtful; see the notes after them.", "structure": {"cell": {"a": 10.443, "b": 6.86, "c": 8.541, "beta": 89.56}, "sites": [["Ba", "4e", 0, 0.1036, 0.25], ["C", "8f", 0.1204, 0.356, 0.6073], ["N", "8f", 0.0626, 0.2223, 0.5578], ["S", "8f", 0.2011, 0.4617, 0.1777]], "relaxed_in": "r²SCAN", "starting_structure": "a calculated one from the Materials Project"}, "values": {"sites": {"Ba": {"Vzz_1e21_V_per_m2": 7.88, "asymmetry": 0.92, "isotope": "137Ba", "quadrupole_coupling_size_MHz": 45.0, "highest_NQR_line_MHz": 25.4}, "C": {"Vzz_1e21_V_per_m2": -3.56, "asymmetry": 0.13}, "N": {"Vzz_1e21_V_per_m2": -3.92, "asymmetry": 0.26, "Vzz_axis": "towards a neighbouring C", "isotope": "14N", "quadrupole_coupling_size_MHz": 1.94, "highest_NQR_line_MHz": 1.58}, "S": {"Vzz_1e21_V_per_m2": 21.4, "asymmetry": 0.08, "isotope": "33S", "quadrupole_coupling_size_MHz": 35.9, "highest_NQR_line_MHz": 17.9}}}, "ground_state": {"method": "r²SCAN", "program": "dft", "energy_above_hull_meV_per_atom": 135, "magnetic_order": "none"}, "notes_on_the_results": {"notes": ["By Löwdin's projections, N's p orbital along the axis of Vzz holds 1.41 electrons, and the two across it 1.24 each on average. These counts move charge from anions to cations, so they compare only between sites with like neighbours, and to about 0.03 electron. In our tests an imbalance of under 0.2 electron followed the gradient poorly.", "Where the asymmetry is near 1, Vzz's sign and axis say little."]}, "run_times": {"this_property": ["r²SCAN single point with electric field gradients (14 atoms, 144 k-points): 7 s on 16 vCPUs (AMD EPYC).", "r²SCAN single point (14 atoms, 144 k-points): 6 s on 16 vCPUs (AMD EPYC).", "Together these used 3.5 vCPU-minutes."]}}